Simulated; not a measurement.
{"film": "amorphous InGaZnO₄", "defect": "an added water molecule", "series": "Water molecules in amorphous InGaZnO₄, from site to site", "method": "Plane-wave PAW DFT in our DFT code, at the one k-point (¼, ¼, ¼) and at the film's own fixed lattice. r²SCAN found the structures, with the middle of a smooth cutoff at 330 eV in the searches and then at 540 eV. HSE06, DD-PBE0 and HISS are single points at those structures, at 510 eV. DD-PBE0 has 1/ε∞ = 0.276 of exact exchange, by the film's calculated ε∞, and HISS is a double range-separated hybrid. An even number of electrons was relaxed without spin, and then tested for a lower magnetic state in r²SCAN, but not in the hybrids. \"HSE06, relaxed\" is no single point, but has each structure converged again in HSE06. At each charge DFT relaxed starting structures about the site. Where a first round of those gave a form of the wanted sort, with an even number of electrons, a learned potential proposed more. The lowest form of that sort was taken, which needn't be the lowest in the cell. Where hops were searched, it then settled, step by step, into any lower minimum that it reaches with its charge kept, either over less than 0.2 eV or, if that minimum is no hop away, by a way no higher than its lowest hop. The film wasn't annealed about it. Only the neutral molecule was searched, whole or split into two hydroxyls. For those, each H in turn was also tried on every O within 6 Å of the chosen one, so they needn't be neighbours. The first starts lay within about 3.5 Å of the chosen O, and were followed wherever they relaxed to. No dispersion correction was added, which would lower a molecule's energy in the film. Its turning and rattling are treated as harmonic vibrations, which is crude in a wide void. A formation energy counts from the free molecule at rest. The edges are from a 2×2×2 mesh through Γ. Electrons that spread over more than a quarter of the atoms are the band's, and give no value. Atoms' charges and spins, lengths and harmonic wavenumbers are r²SCAN's, the last with all but the defect's own atoms held. A free energy adds the ideal gases, those atoms' modes and an O₂'s spin states, less the chosen O's three modes for each O of the film that those atoms include or replace, and no other change in the film's vibrations or edges. To see whether the glass itself had relaxed, each of r²SCAN's forms was undone and relaxed, which can miss a gain. A form one hop away wasn't, and may include one. It's the end of a hop that was recorded, and others may end lower. In, Ga and Zn count as bonded to O, F or N within 2.65, 2.35 and 2.5 Å, and to Cl within 0.35 more. Two anions are bonded within 2.1 Å, or 2.3 with Cl. A metal's count of O leaves out an added O₂. Its bond to O is broken or made if it passes that length by 0.15 Å on both sides. Coordinates are in Å from the middle of the defect's anions, or from the O that has most of a lone hole, as are a form's distances to the chosen site and to other forms. The film's change leaves out any atom that is added or taken out, with its bonds.", "film's_making": "The film is modelled by 8 cubic, periodic and stoichiometric cells of 168 atoms, with no surface and no hydrogen of their own. A learned potential cooled each from a melt, at 10 K/ps from 1,900 to 700 K, at no pressure. r²SCAN relaxed the cells to zero pressure, though a cube keeps a shear stress of about 1 GPa, and aged them: it put a vacancy (neutral, and +2) or a proton at each O, or a hydride beside each metal atom, relaxed, undid that and relaxed again, and kept any form that was over 0.04 eV lower with no O–O or metal–metal bond. A wider search can still find lower ones. A sputtered or ALD film isn't made so, and its structure may differ.", "known_errors": "At 30 sites of ten such defects in three compositions, r²SCAN's search was repeated with up to twice the starts and other random shakes. Of their 55 forms, 51 kept their energy within 0.05 eV. The other four differed by 0.3 to 0.5 eV (20 to 35% of r²SCAN's mean gap), two each way, so a search can miss a lower form. In cells four times as large, relaxed again in r²SCAN at the lower cutoff and with no new search, 55 formation energies moved by 0.13 eV, and 39 levels by 0.12 (root mean squares; both about 9% of that gap). Those of charged added O, of two holes and of two trapped electrons moved by up to 0.5. At the same structures, 16 r²SCAN levels differed in VASP by 0.04 eV, and 47 formation energies by 0.08 (root mean squares; 3 and 6% of that gap).", "lab_check": "No energy or level of this defect in an amorphous film was compared with a measurement, so those and their trends with composition are unchecked. In crystals, the enthalpies of making Zn(OH)₂, GaOOH and In(OH)₃ from their metals' oxides and water vapour were compared with measured ones, at 298 K and with r²SCAN's harmonic modes. HSE06's were 20% off (0.14 eV for each H₂O; a root mean square), within our bar of 0.2 eV, DD-PBE0's 19%, HISS's 18% and r²SCAN's 6%. HSE06's changes between metals were off by 97% of the measured changes (0.2 eV), which misses our bar of 50%, mostly as it binds GaOOH's water too weakly. The other hybrids' were about as far off, and r²SCAN's by 25%.", "cell": {"atoms": "In24 Ga24 Zn24 O96", "side_Å": 12.92, "film's_density_g/cm³": 5.84}, "site": "cell 8, site 85, an O that was chosen beside its cell's widest void", "cell's_gap_eV": {"r²SCAN": 1.45, "HSE06": 2.57, "DD-PBE0": 3.51, "HISS": 3.45, "HSE06, relaxed": 2.63}, "charges": [{"charge": "0", "starting_structures": "179", "it_is": "two hydroxyls", "its_anions": [{"atom": "O", "its_metals_(and_how_many_O_each_has)": "Ga at 1.87 Å (4 O), In at 2.23 Å (5 O)", "Bader_charge_e": -1.29}, {"atom": "O", "its_metals_(and_how_many_O_each_has)": "Zn at 1.99 Å (4 O), In at 2.12 Å (5 O)", "Bader_charge_e": -1.28}], "hydrogen": [{"nearest_O_Å": 0.987, "next_O_Å": 1.62, "between_those_O_Å": 2.6, "nearest_O's_metals": "Zn at 1.99 Å (4 O), In at 2.12 Å (5 O)", "other_H_Å": 2.64, "Bader_charge_e": 0.6}, {"nearest_O_Å": 0.979, "next_O_Å": 2.02, "between_those_O_Å": 2.93, "nearest_O's_metals": "Ga at 1.87 Å (4 O), In at 2.23 Å (5 O)", "other_H_Å": 2.64, "Bader_charge_e": 0.61}], "from_the_chosen_site_Å": 3.78, "film's_change": {"furthest_move": "In by 0.52 Å", "move_over_0.5_Å": "1 In", "bonds_broken": "1 In–O", "bonds_made": "1 In–O and 2 Zn–O"}, "atoms_within_3.5_Å_xyz": "H 0.29 -1.36 0.42; O -0.68 -1.26 0.29; O 0.68 1.26 -0.29; H 0.34 1.27 0.63; In -0.92 0.29 -1.29; O 2.21 -1.13 -0.15; O -0.02 1.39 2.21; O 0.50 -0.32 -2.70; Zn 2.63 0.88 -0.12; Ga 1.66 -1.58 -1.83; Ga -1.68 -1.85 1.75; Ga 0.59 -0.10 3.12; O -2.91 -0.51 -1.31; O -2.87 1.46 0.70; O -1.73 2.09 -1.95", "its_own_atoms'_wavenumbers_cm⁻¹": [3484, 3228, 1228, 1102, 852, 644, 533, 475, 352, 330, 248, 184], "formation_energy_eV": {"r²SCAN": -1.07, "HSE06": -0.73, "DD-PBE0": -0.77, "HISS": -0.85, "HSE06, relaxed": -0.74}, "to_add_for_a_free_energy_eV": {"against": "0.01 bar of H₂O", "100 °C": 0.85}, "lowest_form_of_the_other_sort": {"it_is": "a whole molecule", "its_anions": [{"atom": "O", "its_metals_(and_how_many_O_each_has)": "Zn at 2.29 Å (5 O), In at 2.34 Å (6 O)", "Bader_charge_e": -1.27}], "hydrogen": [{"nearest_O_Å": 1.034, "next_O_Å": 1.47, "between_those_O_Å": 2.5, "nearest_O's_metals": "Zn at 2.29 Å (5 O), In at 2.34 Å (6 O)", "other_H_Å": 1.608, "Bader_charge_e": 0.64}, {"nearest_O_Å": 0.985, "next_O_Å": 1.89, "between_those_O_Å": 2.87, "nearest_O's_metals": "Zn at 2.29 Å (5 O), In at 2.34 Å (6 O)", "other_H_Å": 1.608, "Bader_charge_e": 0.62}], "from_the_chosen_site_Å": 2.61, "film's_change": {"furthest_move": "O by 0.40 Å"}, "its_own_atoms'_wavenumbers_cm⁻¹": [3356, 2433, 1654, 1183, 939, 786, 370, 276, 240], "formation_energy_eV": {"r²SCAN": -0.87, "HSE06": -0.53, "DD-PBE0": -0.56, "HISS": -0.64, "HSE06, relaxed": -0.53}, "to_add_for_a_free_energy_eV": {"against": "0.01 bar of H₂O", "100 °C": 0.85}}}], "two_hydroxyls_over_the_whole_molecule_eV": {"r²SCAN": -0.2, "HSE06": -0.21, "DD-PBE0": -0.21, "HISS": -0.21, "HSE06, relaxed": -0.21}, "note_on_the_runs": "A run of rough relaxations has up to four, with the time of all and the steps of the longest.", "run_times": ["rough r²SCAN relaxations of a search, in our DFT code, 48 runs (168 to 171 atoms): 152 to 2,773 s each on 4 vCPUs (AMD EPYC, Intel Xeon).", "relaxations with a learned potential, and not DFT (171 atoms): 8 s on one shared H100.", "r²SCAN relaxation and single point, in our DFT code, 2 runs (171 atoms): 161 to 536 s each on 8 vCPUs (AMD EPYC, Intel Xeon).", "single points in HSE06, DD-PBE0, HISS, with the search for lower states, in our DFT code, 2 runs (171 atoms): 42 to 52 s each on one H100.", "HSE06 relaxation and single point, in our DFT code, 2 runs (171 atoms): 25 to 28 s each on one H100.", "r²SCAN force constants by finite differences, in our DFT code, 3 runs (168 to 171 atoms): 452 to 766 s each on 8 vCPUs (AMD EPYC, Intel Xeon).", "the molecule H₂O in each method, with its modes, in our DFT code (3 atoms): 145 s on 8 vCPUs (AMD EPYC).", "rough r²SCAN relaxations of a search, in our DFT code (168 atoms): 45 s on 8 vCPUs (AMD EPYC).", "r²SCAN relaxation and single point, in our DFT code (168 atoms): 18 s on one H100.", "single points in HSE06, DD-PBE0, HISS, with the search for lower states, in our DFT code (168 atoms): 57 s on one H200.", "HSE06 relaxation and single point, in our DFT code (168 atoms): 29 s on one H200.", "single points in r²SCAN, HSE06, DD-PBE0, HISS, with the search for lower states, in our DFT code (168 atoms): 133 s on one H100.", "single points in HSE06, with the search for lower states, in our DFT code (168 atoms): 36 s on one H200."]}